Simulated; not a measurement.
{"material": "rutile TiO₂, as a (110) film strained 25% of the way to the lattice of MoO₂", "wanted": "its permittivity, soft modes and gap, as a capacitor's dielectric", "series": ["rutile TiO₂, as a (110) film strained 25% of the way to the lattice of an electrode: the electrode changes", "rutile TiO₂, as a (hkl) film strained 25% of the way to the lattice of MoO₂: the film's plane changes", "rutile TiO₂, as a (110) film strained towards the lattice of MoO₂: the share of the misfit changes"], "method": "Plane-wave PAW DFT in VASP 6.6.1 (a patched build, r10), at 0 K and without spin, in a neutral periodic cell, Ti₈O₁₆. It has a cutoff of 600 eV, mostly the GW potentials, a correction for Pulay stress, and 16 k-points, moved a quarter of a step off Γ. The learned potential PET-MAD searched for distortions from 33 shaken starts, and PBEsol relaxed its lowest minimum. Each functional relaxed the atoms and the lattice itself, and went on downhill wherever a vibration at Γ was unstable, alone or with a strain, whose stiffness was taken from the learned potential. So only distortions with this cell's period were tried. The film is a bulk cell with no surfaces, which can stretch and shear out of its plane. Its strain is counted from the stress-free cell's lattice in the same functional, made tetragonal at its own volume, and is positive in tension. The electrode gives only its lattice, which is relaxed in that functional without spin, in a cell that lets its Mo atoms pair. The misfit is between the two crystals' lattices, each averaged to its ideal phase's symmetry. Force constants are by central differences: along all 69 directions in PBEsol, and along the soft and polar ones (14 in r²SCAN+rVV10 and 15 in the LDA) in the others, with PBEsol's between the rest. Optical permittivities and Born charges are by perturbation theory, which VASP doesn't have for meta-GGAs. So each permittivity that is labelled r²SCAN+rVV10 has that functional's structure and forces, but PBEsol's optical part and Born charges on that structure. For fields of 1 MV/cm, the atoms are relaxed at fixed strain under the field's forces on their zero-field Born charges, with the symmetry that the field leaves. Gaps are on a finer mesh through Γ. A hybrid's is for the r²SCAN+rVV10 structure, as PBEsol's gap there plus the hybrid's change from it on a coarse mesh. The dielectric-dependent hybrid is PBE0 with its share of exact exchange set to 1 over PBEsol's mean optical permittivity there.", "definitions": "Permittivities are relative and at fixed strain, for one domain with classical ions at 0 K, and have no part from moving walls, hopping defects or carriers. a, b and c are the conventional axes of the ideal rutile structure, as this cell deforms them. Where it shears them, values along a, b and c are along the three perpendicular directions that lie nearest to them. A mean is a third of the trace. A numerical range is for every force constant being 0.1 eV/Å² stiffer or softer, and a permittivity is given as over a value where a direction that carries a dipole is too flat to resolve. The permittivity between two fields is the change in electric displacement over the change in field, each applied to the relaxed cell. An axis's soft mode is the lowest transverse vibration that gives at least a tenth of the ions' permittivity along it, or else the one that gives most. Where several give about a tenth, a slight change in the forces can change which that is. Even with no strain, a film's plane can split equal vibrations, and so their share. A negative frequency is an imaginary one. A polar distortion is one that allows a polarisation which the ions on their ideal sites wouldn't, and may be only a dopant's off-centring. Shifts are from the nearest ideal sites, less the anions' mean shift. Their polarisation has no part from the electrons, and includes that of the atoms that move around a dopant or vacancy, which isn't ferroelectricity. Space groups hold within 0.012 Å, and coordinations are Hoppe's effective ones. A cell's framework is the bonds of the cations on Ti's sites, up to 1.3 times each one's mean length. The cell counts as its phase while it keeps most of the ideal framework's bonds, gains few others, and keeps roughly its shape, so it may be tilted, distorted, or rebuilt around a dopant.", "known_errors": ["Against measurements, where the first method is judged by marks that were set beforehand. In these checks alone, a cell with any polar distortion counts as having a 1/ε of 0, since none of the measured crystals is ferroelectric.", "1/ε of rutile, anatase, SnO₂ and GeO₂ at room temperature, in r²SCAN+rVV10, PBEsol and the LDA: 7 values are off by a mean 27%, 31% and 21%, or with signs −23%, −31% and −19% (mark 20%). That misses.", "1/ε of rutile, titanates and BaZrO₃ under 50 K, in r²SCAN+rVV10, PBEsol and the LDA: 6 values are off by a mean 32%, 49% and 31%, or with signs −27%, −49% and −2.7% (mark 20%). That misses.", "1/ε between undoped oxides or their axes, in r²SCAN+rVV10, PBEsol and the LDA: 20 changes are off by 23%, 24% and 26% of their mean size (mark 50%); the sign is right in 20, 20 and 20 of 20 (mark 80%). That passes. Scored again afterwards, with each polar cell's own permittivity: 20 changes are off by 24%, 26% and 26% of their mean size; the sign is right in 20, 19 and 20 of 20.", "Anatase's soft mode under strain, with no measurement on strained rutile, in r²SCAN+rVV10, PBEsol and the LDA: 3 changes are off by 113%, 121% and 62% of their mean size (mark 50%); the sign is right in 3, 3 and 3 of 3 (mark 100%). That misses.", "SrTiO₃'s permittivity between ±1 MV/cm at room temperature, from a fit that is probably extrapolated, and which of two directions in rutile a field lowers more, in r²SCAN+rVV10, PBEsol and the LDA: 1 value is off by 39%, 54% and 17%, or with signs 39%, 54% and 17% (mark 30%); the sign is right in 1, 1 and 1 of 1 (mark 100%). That misses.", "Undoped oxides' soft modes at room temperature, in r²SCAN+rVV10, PBEsol and the LDA: 11 values are off by a mean 17%, 27% and 15%, or with signs −14%, −27% and −9% (mark 15%). That misses.", "Lattice constants from rutile to RuO₂, IrO₂ and SnO₂, in r²SCAN+rVV10, PBEsol and the LDA: 6 changes are off by 10%, 17% and 16% of their mean size (mark 20%); the sign is right in 6, 6 and 6 of 6 (mark 100%). That passes.", "Undoped oxides' lattice constants at room temperature, in r²SCAN+rVV10, PBEsol and the LDA: 12 values are off by a mean 0.2%, 0.3% and 1.2%, or with signs −0.2%, −0.3% and −1.2% (mark 0.5%). That passes.", "Undoped oxides' optical permittivity, which for the first method is PBEsol's on its structure, in r²SCAN+rVV10, PBEsol and the LDA: 7 values are off by a mean 15%, 16% and 15%, or with signs 15%, 16% and 15% (mark 10%). That misses.", "Undoped oxides' gaps, mostly optical ones, in HSE06, the dielectric-dependent hybrid, r²SCAN+rVV10, PBEsol and the LDA: 18 values are off by a mean 8%, 6%, 29%, 42% and 40%, or with signs −2.6%, 3.0%, −29%, −42% and −40% (mark 10%); 11 changes are off by 38%, 20%, 38%, 48% and 43% of their mean size (mark 50%); the sign is right in 10, 11, 10, 9 and 10 of 11 (mark 80%). That passes.", "Undoped rutile TiO₂ is much too soft here. Its permittivity in r²SCAN+rVV10 is about 270 along a and 440 along c, against a measured 90 and 167 at room temperature, and 115 and 251 at 4 K (Samara and Peercy). So it probably turns polar too readily with strain or dopants. In PBEsol even the stress-free crystal distorts, by its vibration at (½, ½, ¼), which the real one doesn't.", "A ferroelectric cell's permittivity is that of one frozen domain. So a dopant or strain that makes it more polar can lower it here, and yet raise it at room temperature, by bringing the Curie point nearer. No such permittivity has a check against measurements.", "A finer k-mesh moved a soft mode's force constant by up to 0.1 eV/Å² in rutile, anatase and SrTiO₃, which is about 3% of a permittivity of 100, and 30% of one of 1,000. Equivalent axes can differ by as much. Four cases were repeated whole on finer meshes, which moved their gaps by under 1%.", "In the first 63 repeats in Quantum ESPRESSO, with other potentials, PBEsol's 1/ε differed by a median 3%. Soft crystals differed more: KTaO₃'s permittivity was about 330 here and 2,500 there, and BaO's 109 and 75.", "The learned potential slightly favours polar forms. Of the first 135 cells that were searched again from another seed, two ended lower, by 1 and 4 meV per formula unit. "], "static_permittivity_normal_to_the_film": {"r²SCAN+rVV10": 147, "PBEsol": 185, "LDA": 124}, "static_permittivity_along_a_b_c": {"r²SCAN+rVV10": [157, 157, 246], "PBEsol": [166, 166, 341], "LDA": [160, 160, 265]}, "mean_static_permittivity": {"r²SCAN+rVV10": 186, "PBEsol": 224, "LDA": 195}, "principal_static_permittivities": {"r²SCAN+rVV10": [147, 166, 246], "PBEsol": [146, 185, 341], "LDA": [124, 197, 265]}, "optical_permittivity_along_a_b_c": {"PBEsol on the r²SCAN+rVV10 structure": [7.12, 7.12, 8.74], "PBEsol": [7.04, 7.04, 8.69], "LDA": [7.23, 7.23, 8.82]}, "normal to the film": {"static_permittivity's_numerical_range": {"r²SCAN+rVV10": [141, 153], "PBEsol": [176, 196], "LDA": [120, 128]}, "permittivity_between_fields_of_±1_MV_per_cm": {"r²SCAN+rVV10": 133, "PBEsol": 155, "LDA": 115}, "polarisation_gained_in_each_field_uC_per_cm2": {"r²SCAN+rVV10": [11.72, 11.72], "PBEsol": [13.62, 13.62], "LDA": [10.13, 10.13]}, "energy_stored_in_each_field_J_per_cm3": {"r²SCAN+rVV10": [5.57, 5.57], "PBEsol": [6.18, 6.18], "LDA": [4.83, 4.83]}}, "soft_mode_along_a_b_c_per_cm": {"r²SCAN+rVV10": [102, 102, 99], "PBEsol": [103, 103, 91], "LDA": [105, 105, 100]}, "its_share_of_the_ions'_permittivity": {"r²SCAN+rVV10": [0.18, 0.18, 0.17], "PBEsol": [0.16, 0.16, 0.25], "LDA": [0.15, 0.15, 0.27]}, "the_cell's_lowest_and_highest_optical_vibration_per_cm": {"PBEsol": [37, 793]}, "gap_eV": {"r²SCAN+rVV10": 2.26, "PBEsol": 1.92, "LDA": 1.88, "HSE06": 3.44, "dielectric-dependent hybrid": 3.09}, "dielectric-dependent_hybrid's_share_of_exact_exchange": 0.131, "space_group": {"r²SCAN+rVV10": "Imma", "PBEsol": "Imma", "LDA": "Imma"}, "a_b_c_A": {"r²SCAN+rVV10": [4.626, 4.626, 2.908], "PBEsol": [4.632, 4.632, 2.898], "LDA": [4.593, 4.593, 2.879]}, "angles_deg": {"r²SCAN+rVV10": [90.0, 90.0, 90.6], "PBEsol": [90.0, 90.0, 90.6], "LDA": [90.0, 90.0, 90.6]}, "volume_per_formula_unit_A3": {"r²SCAN+rVV10": 31.11, "PBEsol": 31.08, "LDA": 30.37}, "mean_polar_shift_of_Ti_along_a_b_c_A": {"r²SCAN+rVV10": [0.0, 0.0, 0.0], "PBEsol": [0.0, 0.0, 0.0], "LDA": [0.0, 0.0, 0.0]}, "as_a_film": {"normal_along_a_b_c": [0.71, 0.71, 0.0], "electrode's_a_c_A": {"r²SCAN+rVV10": [4.848, 2.781], "PBEsol": [4.846, 2.773], "LDA": [4.814, 2.758]}, "strain_of_a_c_that_sets_the_plane_percent": {"r²SCAN+rVV10": [1.44, -1.44], "PBEsol": [1.37, -1.41], "LDA": [1.44, -1.38]}, "mean_stress_in_the_plane_GPa": {"r²SCAN+rVV10": -0.9, "PBEsol": -1.2, "LDA": -0.2}, "energy_over_the_stress-free_cell_meV_per_formula_unit": {"r²SCAN+rVV10": 12.0, "PBEsol": 9.9, "LDA": 11.8}}, "what_explains_them_in_r²SCAN+rVV10": {"by_element": {"Ti": {"mean_bond_A": 1.949, "shortest_bond_A": 1.887, "coordination": 5.9, "largest_shift_A": 0.09, "mean_PBEsol_born_charge_along_a_b_c_e": [6.05, 6.05, 7.62]}, "O": {"largest_shift_A": 0.01, "mean_PBEsol_born_charge_along_a_b_c_e": [-3.02, -3.02, -3.81]}}, "framework's_bonds": {"ideal": 48, "lost": 0, "new": 0}, "valence_edge": {"over_the_mean_potential_at_the_oxygen_cores_eV": 122.73, "elements'_shares": {"O": 0.95, "Ti": 0.05}}, "conduction_edge": {"over_the_mean_potential_at_the_oxygen_cores_eV": 124.99, "elements'_shares": {"Ti": 0.96}}}, "changes": {"from": "rutile TiO₂, as a (110) film at 0% biaxial strain", "1000 over the static permittivity normal to the film": {"r²SCAN+rVV10": 3.1, "PBEsol": 2.0, "LDA": 3.0, "methods_agree_on_the_sign": "yes"}, "1000 over the mean static permittivity": {"r²SCAN+rVV10": 2.3, "PBEsol": 2.5, "LDA": 1.0, "methods_agree_on_the_sign": "yes"}, "the permittivity between fields of ±1 MV/cm normal to the film": {"r²SCAN+rVV10": -60.0, "PBEsol": -70.0, "LDA": -48.0, "methods_agree_on_the_sign": "yes"}, "the gap, in eV": {"r²SCAN+rVV10": 0.05, "PBEsol": 0.05, "LDA": 0.04, "HSE06": 0.04, "dielectric-dependent hybrid": 0.09, "methods_agree_on_the_sign": "yes"}}, "second_code": {"method": "PBEsol in Quantum ESPRESSO 7.5, with PseudoDojo's norm-conserving potentials at 100 Ry, on VASP's PBEsol structure and k-points. It has its own optical permittivity, Born charges and forces, with the ions free only along VASP's responses to fields. A negative inverse means that this structure is unstable there.", "1000_over_each_principal_static_permittivity": {"VASP": [2.9, 5.4, 6.8], "Quantum ESPRESSO": [3.2, 5.7, 7.2]}, "mean_optical_permittivity": {"VASP": 7.59, "Quantum ESPRESSO": 7.48}, "its_pressure_less_VASP's_GPa": -0.5}, "r²SCAN+rVV10_structure": {"cell_A": [[4.601, 4.601, 0.0], [4.65, -4.65, 0.0], [-4.626, 0.024, -5.816]], "fractional_positions": {"Ti": "0.3750 0.8867 0.7500; 0.1250 0.6133 0.2500; 0.8750 0.3633 0.7500; 0.2500 0.2500 0.5000; 0.6250 0.1367 0.2500; 0.0000 0.9857 0.0000; 0.7500 0.7500 0.5000; 0.5000 0.5143 0.0000", "O": "0.3752 0.1804 0.7504; 0.3745 0.5706 0.7490; 0.0544 0.7500 0.5000; 0.4456 0.7500 0.5000; 0.1248 0.3196 0.2496; 0.1255 0.9294 0.2510; 0.1956 0.5000 0.0000; 0.8752 0.0700 0.7504; 0.8745 0.6784 0.7490; 0.5544 0.2500 0.5000; 0.9456 0.2500 0.5000; 0.6248 0.4300 0.2496; 0.3044 0.0000 0.0000; 0.6956 0.0000 0.0000; 0.6255 0.8216 0.2510; 0.8044 0.5000 0.0000"}}, "run_times": ["a search with the learned potential PET-MAD, 3 runs (12 to 24 atoms): 35 to 79 s each on 16 vCPUs (AMD EPYC, Intel Xeon).", "PBEsol permittivity and Born charges by perturbation theory in Quantum ESPRESSO (24 atoms): 4,102 s on 16 vCPUs (Intel Xeon).", "PBEsol forces on displaced atoms in Quantum ESPRESSO, 3 runs (24 atoms): 1,015 to 1,051 s each on 16 vCPUs (Intel Xeon)."]}